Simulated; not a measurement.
{"formula": "Zr4Pd3Pt", "space_group": "Pm", "property": "relaxed structure and formation energy", "method": {"name": "r²SCAN", "program": "dft", "known_error": "On alloys and other crystals with few anions or none in our tests, it missed measured formation enthalpies by 0.05 eV per atom and volumes by 1.5% on average. Its competing phases and elements may have used one too. Put on one zero, their energies agreed within 0.13 meV per atom in nine of ten, but about one magnetic run in fifty ended in another state."}, "notes": ["A learned potential took the relaxation's first steps, and DFT finished it. No distortion of lower symmetry was looked for, except any that an order of spins or orbitals brings, so the crystal may be unstable against one.", "The values with spin–orbit coupling rest on a further run, with no atom moved. All the others leave it out.", "The hull is built from a list of measured and predicted phases of these elements, in the same method. Most of those were relaxed by a learned potential and then loosely by DFT, which in a few left the potential's cell as it was.", "In our tests the cohesive energies of 22 transition metals missed by 0.4 eV per atom on average, and a compound carries its elements' errors in proportion.", "The states at the Fermi level are averaged over about 0.1 eV.", "A label such as Zr1 counts that element's sites, in the structure's order.", "The formation energy is relative to ω-Zr (lower in r²SCAN than its usual form), fcc Pd (ferromagnetic in r²SCAN, unlike the real metal; the moments lower that metal by about 10 meV per Pd atom) and fcc Pt.", "Our list of phases has no other structure of this formula, so none was compared."], "values": {"formation_energy_eV_per_atom": -0.805, "energy_above_hull_meV_per_atom": 6, "cohesive_energy_eV_per_atom": 5.9, "band_gap_eV": 0.0, "states_at_fermi_level_per_eV_per_atom": 0.71, "unenhanced_sommerfeld_coefficient_mJ_per_K2_per_mol_of_atoms": 1.68, "density_g_per_cm3": 9.59, "volume_Å3_per_atom": 19.03, "magnetic_order": "none", "formation_energy_with_spin_orbit_eV_per_atom": -0.806, "band_gap_with_spin_orbit_eV": 0.0, "states_at_fermi_level_with_spin_orbit_per_eV_per_atom": 0.69, "dimensions_of_bonding": 3, "is_polar": true, "nearest_neighbours_Å": {"Zr–Pd": 2.76, "Zr–Pt": 2.77}, "neighbours": {"Zr1 and Zr2": "5 Pd at 2.76 to 2.91 Å, 2 Pt at 2.81 to 2.82 Å and 8 Zr at 3.34 to 3.65 Å", "Zr3": "6 Pd at 2.78 to 2.89 Å, 1 Pt at 2.84 Å and 8 Zr at 3.39 to 3.65 Å", "Zr4": "2 Pt at 2.77 and 2.90 Å, 5 Pd (2 at 2.83 and 3 at 2.84 Å) and 8 Zr at 3.39 to 3.63 Å", "Pd1": "7 Zr at 2.76 to 2.90 Å, 2 Pt at 2.86 Å and 2 Pd at 3.30 and 3.36 Å", "Pd2": "7 Zr at 2.79 to 2.91 Å and 4 Pd (2 at 2.83, 1 at 3.30 and 1 at 3.36 Å)", "Pd3": "7 Zr at 2.78 to 2.89 Å, 2 Pd at 2.83 Å and 2 Pt at 3.34 and 3.37 Å", "Pt": "7 Zr at 2.77 to 2.90 Å and 4 Pd (2 at 2.86, 1 at 3.34 and 1 at 3.37 Å)"}, "lowest_mixture_of_other_formulas": [{"formula": "ZrPd", "space_group": "Cmcm", "share_of_atoms": 0.5, "formation_energy_eV_per_atom": -0.68, "structure_is_from": "the Materials Project"}, {"formula": "Zr2PdPt", "space_group": "Pmn2_1", "share_of_atoms": 0.5, "formation_energy_eV_per_atom": -0.943, "structure_is_by_analogy": true}], "energy_above_that_mixture_meV_per_atom": 6}, "structure": {"cell": {"a": 5.418, "b": 4.41, "c": 6.372, "beta": 90.04}, "sites": [["Zr", "1a", 0, 0, 0], ["Zr", "1a", 0.2038, 0, 0.495], ["Zr", "1b", 0.4921, 0.5, 0.8538], ["Zr", "1b", 0.7087, 0.5, 0.3535], ["Pd", "1a", 0.5141, 0, 0.1289], ["Pd", "1a", 0.6928, 0, 0.634], ["Pd", "1b", 0.0029, 0.5, 0.723], ["Pt", "1b", 0.1959, 0.5, 0.2209]], "relaxed_in": "r²SCAN", "before_relaxation": {"source": "a guess, made by putting other elements into another crystal's structure, and relaxing or resizing it with learned potentials", "space_group": "Pm", "cell": {"a": 5.391, "b": 4.47, "c": 6.346, "beta": 90.1}, "sites": [["Zr", "1a", 0, 0, 0], ["Zr", "1a", 0.2122, 0, 0.4943], ["Zr", "1b", 0.4942, 0.5, 0.8527], ["Zr", "1b", 0.7144, 0.5, 0.3533], ["Pd", "1a", 0.5169, 0, 0.1304], ["Pd", "1a", 0.6982, 0, 0.6365], ["Pd", "1b", 0.0077, 0.5, 0.7195], ["Pt", "1b", 0.1974, 0.5, 0.2188]]}}, "notes_on_the_results": {"notes": ["The relaxed crystal is itself among the listed phases, one built by analogy with a form of Pd₃PtGe₄.", "No lower state came from starting with parallel or opposed spins."]}, "run_times": {"relaxation_and_ground_state": ["The learned potential PET-MAD, first guess at the structure, which DFT may not use (8 atoms): 17 s on 4 vCPUs (AMD EPYC).", "r²SCAN single point, 12 runs (8 atoms): from 17 s (75 k-points, spin-polarised) to 49 s (224 k-points, spin-polarised, light settings) on 4 vCPUs (AMD EPYC), summing to 7.9 min.", "r²SCAN single point (8 atoms, 560 k-points): 18 s on 16 vCPUs (AMD EPYC).", "r²SCAN relaxation (8 atoms, 240 k-points, 8 steps): 22 s on 16 vCPUs (AMD EPYC).", "r²SCAN single point with band energies (8 atoms, 288 k-points, bands at 396 k-points): 20 s on 16 vCPUs (AMD EPYC).", "r²SCAN single point with density of states (8 atoms, 160 k-points, 1,280-point k-mesh for the density of states): 13 s on 16 vCPUs (AMD EPYC).", "r²SCAN+SOC single point with density of states (8 atoms, 160 k-points, 1,280-point k-mesh for the density of states): 89 s on 16 vCPUs (AMD EPYC).", "Together these used 76 vCPU-minutes."]}}